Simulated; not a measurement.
{"material": "amorphous ZrSiO₄", "defect": "interstitial B", "method": "These results are calculated by density functional theory, in the hybrid HSE06 unless a key names another functional. The film is modelled by 6 periodic cells, with no surface, which were chosen from 8 for a low energy, a wide gap and few dangling bonds. First the learned potential PET-MAD-S 1.6 quenched them from the melt at about 70 K/ps, with springs to keep hot anions from pairing. r²SCAN then aged each by keeping whichever of over 100 local disturbances lowered it, and r²SCAN+rVV10 relaxed it to zero stress. Plain r²SCAN then relaxed its atoms once more. Each site is a random hollow of a cell. The film only relaxes about the defect, and isn't melted or annealed with it, so an impurity that was there during growth may be bonded otherwise. The search can move the defect by a bond or more, and to another place at each charge. Our plane-wave PAW DFT code relaxed each charge at fixed volume and spin, first in r²SCAN (500 eV) from distorted starts and from the neighbouring charges' structures, and then in HSE06 (450 eV) from the best of those, at Γ. Spin–orbit coupling and zero-point motion are left out. Charged cells have Kumagai and Oba's correction, and vertical levels that of Gake et al., both in our own code, with the film's dielectric constants from perturbation theory in r²SCAN, at Γ in one to three of its cells.", "known_error": "In our tests, mostly on vacancies, H and main-group guests in oxides and nitrides, a site's thermodynamic level in HSE06 moved by 0.05 eV in VASP at the same structures (root mean square), by 0.2 in a cell four times as large, and by 0.2 with 60% more starts, which moved a mean of six sites by 0.1. Most hardly moved, and a few by 1 eV or more. Those starts moved HSE06's vertical levels by 0.4 eV, and formation energies in both HSE06 and r²SCAN by 0.2, apart from two sites in Si₃N₄. Where we compared them, HSE06's gaps of such cells lay from about 1.5 eV under measured ones (SiO₂ and AlN) to about 1 over (Nb₂O₅), so whether a level near an edge is in a real film's gap isn't settled.", "check_against_measurements": "In HSE06, eleven vertical levels in amorphous oxides were 0.9 eV from measured absorption, photoemission and detrapping energies (root mean square), which misses our bar of 0.6, though an absorption also has the attraction that these leave out. The error in a change was 1.2 eV, against 2.1 for predicting none. HSE06's thermodynamic levels in two silicate glasses failed against redox potentials in melts: under 80% of pairs were in order, and changes were worse than predicting none. A melt compensates each charge and these cells don't, and the errors follow the defect's charge, by about 1 eV for each unit.", "definitions": "A level is the Fermi level at which two relaxed charges are equal in energy, whatever barrier lies between them. A vertical level keeps the atoms of its first charge, and has no attraction between electron and hole. Each method's edges are its own highest filled and lowest empty levels of the same cell with nothing added. They can be tail states, and they and the film's own traps can lie on the miscoordinated atoms that a fast quench leaves. U is the level at which a charge gains an electron less that at which it loses one. It is given only at sites where every carrier is on or beside the defect, and the spin on the B changes in both steps with no bond between anions made or broken, so its mean needn't be the difference of the mean levels. A carrier counts as spread if under about half of it lies in a sphere of 15 atoms' volume. So small a cell can't hold a shallow, hydrogen-like state. A state with no unpaired electron is spin-restricted. Each method has its own state of each charge, which is the lowest that it found, except that one with a spread carrier has to be 0.7 eV lower to count, and one with a carrier trapped elsewhere 0.5 eV. Charges that weren't tried can be lower, as the film itself can trap further carriers. A bond is any contact within 0.45 Å of the covalent radii's sum that no third atom bridges at over 80°. Formation energies have the Fermi level at the method's own valence edge, and exchange atoms with α-rhombohedral B. They leave out what the glass itself gained, where undoing the defect shows a gain. If the B held all the change, its formal valence would be the charge. An atom's spin or share is that in its Voronoi cell.", "charges_tried": ["+3", "+2", "+1"], "site": "4 of 6", "place_angstrom": [5.88, 4.26, 1.61], "the_host_cells_atoms_by_number_of_bonds_in_r2scan": {"O": {"2": 33, "3": 35, "4": 4}, "Si": {"4": 17, "5": 1}, "Zr": {"6": 12, "7": 6}}, "structure_before_relaxing_made_from_the_r2scan_host": {"lattice_angstrom": [[10.846, 0.21, 0.172], [0.213, 11.21, -0.001], [0.174, 0.002, 11.579]], "positions_angstrom": {"O1": [8.57, 2.97, 5.72], "O2": [5.64, 5.41, 5.76], "O3": [2.3, 5.78, 4.35], "O4": [2.47, 7.05, 11.01], "O5": [10.62, 5.9, 10.34], "O6": [0.46, 8.0, 5.78], "O7": [3.17, 10.49, 6.96], "O8": [10.67, 8.79, 9.89], "O9": [7.76, 0.84, 7.7], "O10": [6.37, 3.26, 7.26], "O11": [8.54, 9.72, 11.1], "O12": [6.51, 10.5, 3.13], "O13": [4.88, 1.15, 6.89], "O14": [5.99, 8.44, 1.15], "O15": [8.59, 6.03, 6.88], "O16": [7.96, 0.76, 4.34], "O17": [9.35, 3.87, 8.25], "O18": [7.89, 5.31, 4.38], "O19": [8.63, 9.18, 2.43], "O20": [5.11, 4.96, 3.17], "O21": [10.16, 7.31, 1.25], "O22": [7.58, 3.14, 3.2], "O23": [6.12, 10.3, 8.49], "O24": [3.49, 7.21, 6.15], "O25": [8.72, 9.7, 8.37], "O26": [3.63, 1.15, 0.22], "O27": [5.93, 10.76, 11.04], "O28": [5.2, 2.65, 4.39], "O29": [7.35, 4.81, 9.73], "O30": [5.32, 3.8, 11.09], "O31": [1.43, 4.14, 6.66], "O32": [4.11, 11.25, 4.72], "O33": [5.93, 7.72, 7.25], "O34": [2.47, 8.64, 8.59], "O35": [10.5, 1.64, 6.96], "O36": [5.76, 6.27, 11.53], "O37": [3.07, 11.15, 2.49], "O38": [9.95, 3.52, 11.6], "O39": [9.89, 1.64, 9.59], "O40": [2.86, 3.35, 3.25], "O41": [3.73, 10.82, 9.44], "O42": [1.37, 2.34, 8.55], "O43": [0.93, -0.23, 8.57], "O44": [7.2, 9.99, 6.17], "O45": [10.65, 5.83, 5.38], "O46": [9.45, 0.94, 0.59], "O47": [3.59, 8.78, 3.79], "O48": [9.92, 4.56, 2.79], "O49": [2.41, 6.13, 8.23], "O50": [8.32, 7.53, 9.67], "O51": [2.47, 1.77, 6.2], "O52": [6.78, 0.91, 1.2], "O53": [3.73, 3.32, 7.87], "O54": [5.7, 1.97, 9.26], "O55": [10.0, 10.4, 5.1], "O56": [10.48, 0.89, 3.0], "O57": [1.19, 0.58, 0.6], "O58": [5.08, 2.56, 1.94], "O59": [4.05, 6.93, 2.04], "O60": [4.88, 8.51, 9.91], "O61": [4.96, 5.71, 9.15], "O62": [3.18, 9.71, 0.42], "O63": [10.66, 6.79, 7.75], "O64": [10.86, 9.95, 1.33], "O65": [8.8, 7.97, 5.36], "O66": [7.84, 5.43, 1.69], "O67": [6.12, 7.45, 3.95], "O68": [1.23, 4.86, 1.47], "O69": [7.8, 2.2, 10.7], "O70": [1.63, 10.22, 4.55], "O71": [11.0, 8.53, 3.45], "O72": [11.0, 3.1, 4.73], "Si73": [10.66, 0.35, 1.49], "Si74": [2.9, 11.24, 0.87], "Si75": [9.88, 7.08, 6.23], "Si76": [3.12, 10.29, 3.84], "Si77": [0.23, 1.2, 8.3], "Si78": [0.4, 9.18, 4.62], "Si79": [2.58, 10.24, 8.44], "Si80": [9.07, 8.97, 9.78], "Si81": [10.16, 8.69, 2.05], "Si82": [5.18, 10.12, 9.76], "Si83": [7.49, 10.5, 7.68], "Si84": [3.55, 0.56, 6.19], "Si85": [9.39, 2.11, 11.12], "Si86": [8.33, 4.58, 2.99], "Si87": [2.26, 2.92, 7.33], "Si88": [5.08, 2.43, 7.86], "Si89": [4.44, 3.47, 3.1], "Si90": [5.85, 5.13, 10.37], "Zr91": [9.0, 5.82, 9.06], "Zr92": [6.68, 3.81, 5.23], "Zr93": [5.59, 1.87, 11.45], "Zr94": [1.73, 6.25, 6.35], "Zr95": [6.93, 6.95, 5.8], "Zr96": [4.05, 6.89, 4.14], "Zr97": [7.11, 10.05, 0.98], "Zr98": [1.15, 4.36, 3.39], "Zr99": [10.35, 5.33, 0.81], "Zr100": [8.01, 9.9, 4.4], "Zr101": [7.82, 2.53, 8.68], "Zr102": [4.26, 7.27, 8.21], "Zr103": [1.16, 7.15, 9.56], "Zr104": [3.88, 7.88, 0.24], "Zr105": [9.87, 1.35, 4.86], "Zr106": [10.11, 4.05, 6.37], "Zr107": [6.4, 1.32, 3.09], "Zr108": [6.13, 6.57, 1.91], "B109": [5.88, 4.26, 1.61]}}, "gap_in_hse06_ev": 5.34, "gap_in_r2scan_ev": 4.04, "levels": [{"charges": "+3/+2", "above_valence_edge_in_hse06_ev": 3.74, "below_conduction_edge_in_hse06_ev": 1.6, "above_valence_edge_in_r2scan_ev": 2.86, "notes_on_hse06": ["Here a carrier lies mainly on the film's atoms beyond the defect's first neighbours at charge +2, in a trap that the film has anyway or that the defect made."]}, {"charges": "+2/+1", "above_valence_edge_in_hse06_ev": 4.06, "below_conduction_edge_in_hse06_ev": 1.27, "above_valence_edge_in_r2scan_ev": 3.34, "notes_on_hse06": ["Here a carrier lies mainly on the film's atoms beyond the defect's first neighbours at charge +2, in a trap that the film has anyway or that the defect made."]}], "vertical_levels": [{"from_charge": "+1", "to_charge": "+2", "above_valence_edge_in_hse06_ev": 0.72, "below_conduction_edge_in_hse06_ev": 4.62}], "states_in_hse06": [{"charge": "+3", "unpaired_electrons": 0, "lowest_of_the_charges_tried_at_fermi_levels": "below 3.74 eV", "formation_energy_in_r2scan_ev": -7.0, "correction_included_in_hse06_ev": 1.51, "bonds_of_the_added_B": "O at 1.33, O at 1.40, O at 1.41 Å", "unpaired_electrons_tried_in_either_method": [0], "starts": {"HSE06": 1, "r²SCAN": 10}, "largest_force_ev_per_angstrom": 0.042, "relaxed_positions_of_atoms_that_moved_over_0.15_angstrom": {"O1": [8.43, 2.82, 5.99], "O2": [5.7, 5.39, 5.3], "O5": [10.77, 5.93, 10.34], "O6": [0.48, 8.13, 5.69], "O9": [7.56, 0.54, 7.57], "O10": [6.37, 3.21, 7.41], "O11": [8.51, 10.06, 10.55], "O12": [6.84, 10.52, 2.74], "O14": [6.31, 8.56, 0.74], "O15": [8.74, 6.15, 7.0], "O16": [7.71, 0.73, 4.49], "O17": [9.48, 3.97, 8.14], "O18": [8.19, 5.04, 4.75], "O19": [8.38, 8.35, 2.81], "O20": [4.61, 4.48, 2.22], "O23": [6.16, 9.92, 8.51], "O24": [3.6, 7.15, 6.29], "O25": [8.78, 9.42, 8.01], "O26": [3.09, 0.99, 0.1], "O27": [5.79, 10.78, 10.97], "O28": [5.19, 2.71, 4.2], "O29": [7.49, 5.06, 10.08], "O30": [5.49, 3.78, 11.55], "O31": [1.34, 4.17, 6.45], "O33": [6.04, 7.2, 7.49], "O34": [2.55, 8.54, 8.51], "O35": [10.25, 1.47, 7.08], "O36": [5.59, 5.92, 11.96], "O37": [2.85, 11.14, 2.49], "O38": [9.87, 3.66, 11.49], "O39": [10.07, 1.64, 9.57], "O40": [2.62, 3.17, 3.44], "O41": [3.76, 10.66, 9.37], "O42": [1.42, 2.35, 8.37], "O44": [6.94, 9.66, 6.11], "O45": [10.71, 6.0, 5.34], "O46": [9.24, 1.14, 0.49], "O47": [3.34, 8.85, 3.95], "O48": [9.86, 4.72, 2.68], "O50": [8.51, 7.55, 9.71], "O52": [6.67, 1.09, 0.91], "O53": [3.71, 3.48, 7.54], "O54": [5.05, 2.13, 9.46], "O55": [9.82, 10.4, 5.01], "O56": [10.11, 0.94, 2.96], "O57": [0.77, -0.12, 0.68], "O58": [4.65, 1.94, 1.97], "O59": [4.51, 7.21, 2.27], "O60": [4.86, 8.34, 10.02], "O61": [4.9, 5.49, 9.44], "O62": [3.16, 9.56, 0.53], "O63": [10.84, 6.94, 7.73], "O64": [9.58, 10.03, 1.47], "O66": [7.46, 5.55, 2.2], "O67": [6.19, 7.8, 4.22], "O68": [1.34, 4.82, 1.58], "O69": [7.86, 2.34, 10.16], "O70": [1.46, 10.44, 4.59], "O71": [11.01, 8.79, 3.28], "O72": [10.69, 3.18, 4.7], "Si73": [10.17, 0.3, 1.49], "Si74": [2.58, 11.02, 0.91], "Si75": [9.99, 7.25, 6.27], "Si76": [2.96, 10.4, 3.89], "Si78": [0.32, 9.3, 4.56], "Si79": [2.64, 10.15, 8.33], "Si80": [9.19, 9.0, 9.55], "Si81": [9.87, 8.53, 2.14], "Si82": [5.15, 9.93, 9.73], "Si83": [7.42, 10.19, 7.57], "Si85": [9.3, 2.27, 10.92], "Si86": [8.33, 4.6, 3.15], "Si87": [2.23, 2.98, 7.12], "Si88": [4.97, 2.51, 7.92], "Si89": [4.13, 3.07, 2.98], "Si90": [5.98, 5.07, 10.5], "Zr92": [6.58, 3.64, 5.34], "Zr93": [5.09, 1.59, 11.38], "Zr95": [7.04, 6.89, 5.91], "Zr96": [4.05, 7.09, 4.28], "Zr97": [7.31, 10.3, 0.58], "Zr99": [10.55, 5.31, 0.76], "Zr100": [7.88, 9.81, 4.41], "Zr101": [8.32, 2.21, 8.17], "Zr102": [4.27, 7.06, 8.33], "Zr105": [9.64, 1.35, 4.88], "Zr106": [9.89, 4.3, 6.21], "Zr107": [6.48, 1.33, 2.88], "Zr108": [6.59, 7.33, 2.24], "B109": [5.07, 4.7, 1.0]}}, {"charge": "+2", "unpaired_electrons": 1, "carriers": "some trapped elsewhere in the film", "lowest_of_the_charges_tried_at_fermi_levels": "above 3.74 eV and below 4.06 eV", "formation_energy_in_r2scan_ev": -4.14, "correction_included_in_hse06_ev": 0.91, "bonds_of_the_added_B": "O at 1.33, O at 1.40, O at 1.41 Å", "atoms_with_most_spin": [{"atom": "Zr92", "spin": 0.4, "from_the_added_atom_angstrom": 4.8, "bonds": "O at 2.09, O at 2.10, O at 2.13, O at 2.15, O at 2.19, O at 2.45 Å"}, {"atom": "Zr95", "spin": 0.28, "from_the_added_atom_angstrom": 5.6, "bonds": "O at 1.91, O at 2.14, O at 2.14, O at 2.17, O at 2.18, O at 2.34 Å"}], "unpaired_electrons_tried_in_either_method": [1], "starts": {"HSE06": 2, "r²SCAN": 19}, "largest_force_ev_per_angstrom": 0.035, "relaxed_positions_of_atoms_that_moved_over_0.15_angstrom": {"O1": [8.44, 2.84, 6.0], "O2": [5.57, 5.49, 4.9], "O5": [10.79, 5.94, 10.32], "O6": [0.49, 8.13, 5.68], "O8": [10.79, 8.88, 9.84], "O9": [7.54, 0.58, 7.72], "O10": [6.37, 3.21, 7.44], "O11": [8.53, 10.05, 10.59], "O12": [6.86, 10.52, 2.76], "O14": [6.32, 8.55, 0.76], "O15": [8.8, 6.14, 7.0], "O16": [7.73, 0.73, 4.5], "O17": [9.53, 3.97, 8.16], "O18": [8.23, 5.06, 4.68], "O19": [8.43, 8.33, 2.79], "O20": [4.56, 4.48, 2.17], "O23": [6.2, 9.85, 8.55], "O24": [3.59, 7.13, 6.28], "O25": [8.82, 9.47, 8.03], "O26": [3.13, 0.97, 0.11], "O28": [5.19, 2.75, 4.2], "O29": [7.5, 5.08, 10.06], "O30": [5.52, 3.77, 11.53], "O31": [1.35, 4.17, 6.46], "O33": [6.03, 7.1, 7.41], "O34": [2.58, 8.54, 8.5], "O35": [10.25, 1.44, 7.08], "O36": [5.58, 5.92, 11.91], "O37": [2.92, 11.08, 2.5], "O38": [9.93, 3.67, 11.48], "O39": [10.08, 1.64, 9.57], "O40": [2.61, 3.15, 3.41], "O41": [3.79, 10.65, 9.37], "O42": [1.43, 2.33, 8.36], "O44": [6.95, 9.82, 6.13], "O45": [10.73, 6.01, 5.34], "O46": [9.28, 1.16, 0.5], "O47": [3.43, 8.81, 3.98], "O48": [9.9, 4.71, 2.65], "O50": [8.53, 7.56, 9.7], "O52": [6.69, 1.08, 0.94], "O53": [3.72, 3.47, 7.55], "O54": [5.06, 2.11, 9.47], "O55": [9.84, 10.38, 4.98], "O56": [10.15, 0.96, 2.97], "O57": [0.81, -0.11, 0.7], "O58": [4.67, 1.94, 1.97], "O59": [4.54, 7.18, 2.27], "O60": [4.87, 8.31, 10.03], "O61": [4.91, 5.46, 9.41], "O62": [3.17, 9.54, 0.51], "O63": [10.87, 6.96, 7.74], "O64": [9.62, 10.05, 1.48], "O66": [7.5, 5.55, 2.13], "O67": [6.3, 7.89, 4.22], "O68": [1.37, 4.83, 1.58], "O69": [7.89, 2.38, 10.19], "O70": [1.52, 10.4, 4.58], "O71": [11.06, 8.77, 3.26], "O72": [10.69, 3.19, 4.69], "Si73": [10.21, 0.32, 1.51], "Si74": [2.62, 11.0, 0.92], "Si75": [10.0, 7.26, 6.28], "Si79": [2.66, 10.15, 8.33], "Si80": [9.22, 9.02, 9.56], "Si81": [9.91, 8.54, 2.13], "Si82": [5.18, 9.9, 9.75], "Si83": [7.44, 10.23, 7.61], "Si85": [9.34, 2.29, 10.93], "Si87": [2.24, 2.97, 7.11], "Si89": [4.13, 3.08, 2.98], "Si90": [5.99, 5.06, 10.47], "Zr92": [6.62, 3.74, 5.37], "Zr93": [5.13, 1.57, 11.39], "Zr95": [7.06, 6.72, 5.84], "Zr96": [4.11, 6.98, 4.28], "Zr97": [7.32, 10.29, 0.63], "Zr99": [10.6, 5.33, 0.75], "Zr100": [7.86, 9.75, 4.44], "Zr101": [8.3, 2.26, 8.19], "Zr102": [4.3, 7.04, 8.31], "Zr104": [3.94, 7.79, 0.36], "Zr105": [9.63, 1.34, 4.89], "Zr106": [9.89, 4.3, 6.21], "Zr107": [6.49, 1.35, 2.93], "Zr108": [6.62, 7.33, 2.27], "B109": [5.07, 4.69, 0.96]}}, {"charge": "+1", "unpaired_electrons": 0, "carriers": "on or beside the defect", "lowest_of_the_charges_tried_at_fermi_levels": "above 4.06 eV", "formation_energy_in_r2scan_ev": -0.81, "correction_included_in_hse06_ev": 0.26, "bonds_of_the_added_B": "O at 1.39, O at 1.42, Zr at 2.41 Å", "unpaired_electrons_tried_in_either_method": [0, 2], "starts": {"HSE06": 1, "r²SCAN": 28}, "largest_force_ev_per_angstrom": 0.025, "relaxed_positions_of_atoms_that_moved_over_0.15_angstrom": {"O2": [5.87, 5.3, 6.07], "O10": [6.42, 3.12, 7.2], "O20": [5.05, 4.92, 3.6], "O28": [5.26, 2.48, 4.25], "O30": [5.49, 3.92, 11.23], "O36": [5.88, 6.44, 11.37], "O47": [3.5, 8.8, 3.6], "O58": [5.07, 3.04, 1.74], "O59": [4.03, 6.76, 1.97], "O67": [5.99, 7.34, 4.02], "Si90": [5.95, 5.27, 10.26], "Zr93": [5.63, 1.64, 11.3], "Zr97": [7.07, 9.93, 1.07], "Zr107": [6.57, 1.31, 3.11], "Zr108": [6.08, 6.35, 1.88], "B109": [5.38, 4.21, 1.01]}}]}